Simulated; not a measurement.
{"formula": "(H3O)Cl·H2O", "space_group": "P2_1/c", "property": "refractive index and optical absorption", "method": {"name": "r²SCAN+rVV10 by independent particles, moved to HSE06's gap, without excitons, local fields, phonons or spin–orbit coupling", "program": "dft", "known_error": "In our tests on three crystals of molecules or rare-gas atoms the refractive index was 6 to 9% too high, partly because their relaxed cells are denser than the measured ones."}, "notes": ["The onsets rest on HSE06's gap, which is too narrow in such crystals, and leave out excitons, which lower a real edge and so take back much of that error, or reverse it. In our two tests, that gap lay 0.3 and 0.4 eV above the measured edge of absorption.", "The remaining notes are on the crystal's structure and ground state.", "In a crystal of molecules, the gap in r²SCAN+rVV10 was typically 35 to 45% narrower than by G₀W₀ in our tests."], "structure": {"cell": {"a": 3.848, "b": 11.877, "c": 6.743, "beta": 100.82}, "sites": [["O", "4e", 0.079, 0.1243, 0.0238], ["O", "4e", 0.1734, 0.5552, 0.1971], ["H", "4e", 0.0483, 0.5955, 0.3522], ["H", "4e", 0.1028, 0.6468, 0.5961], ["H", "4e", 0.23, 0.1915, 0.0675], ["H", "4e", 0.2577, 0.6017, 0.0959], ["H", "4e", 0.2775, 0.0198, 0.6942], ["Cl", "4e", 0.4584, 0.6744, 0.8473]], "relaxed_in": "r²SCAN+rVV10", "starting_structure": "a measured one from the Crystallography Open Database"}, "values": {"refractive_index_at_long_wavelengths": 1.56, "electronic_permittivity": 2.45, "refractive_index_at_589_nm": 1.58, "refractive_index_at_589_nm_by_polarisation": {"at 3° from a": 1.56, "along b": 1.58, "nearly perpendicular to the ab plane": 1.59}, "birefringence_at_long_wavelengths": 0.029, "birefringence_at_589_nm": 0.03, "abbe_number": 61, "onset_of_direct_absorption_at_1_per_μm_eV": 6.85, "onset_above_band_gap_eV": 0.1, "onset_of_direct_absorption_at_10_per_μm_eV": 7.67, "direct_absorption_at_589_nm_per_μm": 0, "efficiency_of_an_ideal_solar_cell_0.5_μm_thick_by_direct_absorption_percent": 0.0}, "ground_state": {"method": "r²SCAN+rVV10", "program": "dft", "energy_above_hull_meV_per_atom": 2, "magnetic_order": "none"}, "notes_on_the_results": {"notes": ["Every transition is moved up by 0.94 eV, which makes the least direct gap 6.75 eV, as in HSE06. That is also its band gap.", "The transition across r²SCAN+rVV10's least direct gap, at Γ, is forbidden or nearly so: its Kane energy 2|p|²/m is under 0.01 eV. The first transition at that point whose mean Kane energy is 1 eV or more lies 0.04 eV higher.", "Some polarisation reaches 1 per μm at 6.79 eV, and at 7.28 eV all of them do, a spread of 0.49 eV. The first polarisation lies at 25° from a and the last along b, 90° apart.", "Up to 14 eV, the mean ε₂, smoothed by 0.1 eV, has a peak of 3.9 at 12.3 eV."]}, "run_times": {"this_property": ["HSE06 single point with band energies (32 atoms, 20 k-points, bands at 6 k-points): 18 s on 16 vCPUs (AMD EPYC).", "r²SCAN+rVV10 single point with independent-particle optics (32 atoms, 56 k-points, 128 bands, k·p interpolation between the k-points): 28 s on 16 vCPUs (AMD EPYC).", "r²SCAN+rVV10 single point with independent-particle optics (32 atoms, 56 k-points, 1 k-point for the optics, 55 empty bands): 13 s on 16 vCPUs (AMD EPYC).", "Together these used 16 vCPU-minutes."]}}